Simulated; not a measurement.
{"film": "amorphous In–Ga oxide (In:Ga = 1:5)", "defect": "an oxygen vacancy", "method": "Plane-wave PAW DFT in VASP 6.6.1, with the potentials In_d, Ga_d_GW, Zn, O and H, at 450 eV, in a periodic amorphous cell of about 72 metal atoms, made self-consistent at the one k-point (¼, ¼, ¼). Each run begins with a rough one in PBEsol, which in a charged cell gives a BRMIX warning, as it starts from neutral atoms. Every run is a single point at a structure that r²SCAN relaxed in our DFT code, in a cell that a learned potential had quenched. A defect's structure is a minimum from a search about one site. It needn't be the lowest there, nor its charge the stable one. The cell has one defect for about 100 O, and a uniform background cancels any charge. Its O are matched to the perfect film's by the least movement, which also names any vacant site, and a distance from the defect is from the nearest of that site and its H. The O K edge is the absorption of X-rays by one O's 1s electron, in the dipole approximation, as the mean of three polarisations. The cell is made self-consistent, without spin, with a whole 1s electron or half of one taken from that O and from the cell, in the meta-GGA r²SCAN or LAK. With that density held, the empty levels are found at four special k-points. A line's energy is its level, plus the cost in total energy of the whole hole in the same functional, plus one constant for each method, which puts crystalline ZnO's highest peak at 537.6 eV, the median of seven published spectra, which span 1.1 eV. Lines are Gaussians, 1 eV wide at half height, and there are no vibrations or excitations of a second electron. Everything is for 528 to 548 eV. The edge is where the cross-section first reaches 0.25 Mb, the mean energy is weighted by it, and a peak is a maximum that stands out by 3% of the highest. An initial-state shift is the depth of r²SCAN's 1s level with no hole, less the mean in the perfect cell. For that, the levels of the half of the atoms that lie furthest from the defect are aligned with the perfect cell's. The O is the hydroxyl's, or at a vacancy the one within 4 Å whose level the vacancy changes most, up or down. It's compared with the O at the same site of the perfect film. A film's spectrum would be the mean over all its O. The initial-state shifts aren't corrected for the charged defect's periodic images or background. In, Ga and Zn count as bonded to O within 2.65, 2.35 and 2.5 Å, and to H within 2.45, 2.2 and 2.25, and H to O within 1.3.", "film's_making": "The film is modelled by 8 cubic, periodic and stoichiometric cells of 180 atoms, with no surface and no hydrogen of their own. A learned potential cooled each from a melt, at 10 K/ps from 1,900 to 700 K, at no pressure. r²SCAN relaxed the cells to zero pressure, though a cube keeps a shear stress of about 1 GPa, and aged them: it put a vacancy (neutral, and +2) or a proton at each O, or a hydride beside each metal atom, relaxed, undid that and relaxed again, and kept any form that was over 0.04 eV lower with no O–O or metal–metal bond. A wider search can still find lower ones. A sputtered or ALD film isn't made so, and its structure may differ.", "known_errors": "At three sites in r²SCAN with a whole hole, a 3×3×3 mesh in place of the four k-points changed the cross-section by 1% on average, and moved the edge and peaks by at most 0.1 eV, though a faint peak can come or go. No larger cell was tried, and no second code has repeated a spectrum.", "lab_check": "Six measured peaks of crystalline β-Ga₂O₃, In₂O₃ and Mg(OH)₂ were compared with our nearest ones. On the scale that we had fixed beforehand, from the highest peaks of ZnO and MgO, r²SCAN's with a whole hole were 1.0 eV off on average, or 30% of the peaks' spacing, which misses our bar of 15%. That matched different peaks of MgO, so after seeing the spectra we set the scale here on ZnO alone. On it the miss is 0.5 eV (15%) with a whole hole in either functional, which is no fresh test. Half a hole does as well on the oxides, but gives no separate first peak in the hydroxide. The heights weren't checked, and we found no measured spectrum of a film like these or of a defect.", "series": "O K edges: oxygen vacancies in amorphous In–Ga oxide (In:Ga = 1:5)", "cell": {"name": "cell 2, site 98", "atoms_with_no_defect": "In12 Ga60 O108", "side_Å": 12.98, "film's_density_g/cm³": 5.5}, "charge": "+2", "metals_about_the_vacant_site_in_the_perfect_film": "Ga3", "atoms_within_4_Å_of_the_defect_or_described_below,_by_their_numbers_in_this_cell,_xyz_in_Å": "the vacant site: 0.00 0.00 0.00; O 77: 1.79 0.26 0.41; Ga 62: 1.00 1.88 0.23; O 79: 0.05 -2.30 -0.84; O 178: -2.42 0.34 0.57; Ga 66: -0.63 -1.22 -2.18; O 161: -1.30 0.51 -2.25; Ga 38: -1.67 -0.79 1.90; O 95: -0.65 2.84 -0.11; O 81: -0.29 -0.26 3.02; O 119: 1.48 1.42 -2.30; Ga 41: -2.13 2.15 0.87; O 133: 0.93 2.50 2.00; Ga 67: 1.90 -2.61 -1.04; O 82: -1.29 -2.59 1.78; O 72: 0.84 -0.93 -3.19; Ga 36: 3.21 0.00 1.52; Ga 44: -0.03 1.39 -3.37; Ga 21: 2.57 -0.11 -2.79; O 104: 2.37 3.03 -0.32; O 120: -3.32 -2.17 -0.43; O 75: 3.21 -1.52 -1.83", "about_this_form": ["A wider search in r²SCAN has since found a lower form at this site and charge.", "The film doesn't go back once this defect is undone, so its changes include a lasting rearrangement."], "O": "atom 79", "is": "the most changed O within 4 Å", "neighbours_(and_how_many_O_each_metal_has)": "Ga at 1.84 Å (4 O), Ga at 1.89 Å (4 O), In at 2.20 Å (5 O)", "from_the_defect_Å": 2.44, "in_the_perfect_film": "Ga at 1.85 Å (4 O), Ga at 1.96 Å (5 O), In at 2.13 Å (5 O)", "moved_from_there_Å": 0.29, "initial-state_shift_in_r²SCAN_eV": 0.44, "of_which_the_change_from_the_perfect_film_eV": 0.76, "absorption_in_the_perfect_film": {"cross-section_in_Mb_at_every_0.5_eV_from_528_eV": {"r²SCAN, whole hole": "0.00 0.00 0.00 0.00 0.00 0.00 0.01 0.05 0.19 0.59 1.17 1.39 1.07 0.65 0.47 0.54 0.65 0.66 0.56 0.47 0.46 0.53 0.59 0.60 0.63 0.70 0.75 0.66 0.53 0.50 0.53 0.53 0.50 0.46 0.48 0.45 0.38 0.33 0.32 0.32 0.33", "r²SCAN, half a hole": "0.00 0.00 0.00 0.00 0.00 0.01 0.04 0.09 0.21 0.45 0.80 1.14 1.26 0.98 0.71 0.71 0.80 0.78 0.66 0.57 0.53 0.59 0.64 0.60 0.64 0.79 0.88 0.81 0.73 0.70 0.68 0.64 0.58 0.59 0.58 0.51 0.45 0.40 0.38 0.39 0.40", "LAK, whole hole": "0.00 0.00 0.00 0.00 0.00 0.00 0.01 0.05 0.21 0.64 1.21 1.34 0.97 0.59 0.46 0.55 0.65 0.62 0.51 0.45 0.46 0.51 0.56 0.57 0.59 0.66 0.70 0.64 0.54 0.51 0.52 0.52 0.48 0.45 0.46 0.44 0.38 0.33 0.32 0.32 0.33"}, "peaks_in_eV_(and_Mb)": {"r²SCAN, whole hole": "533.4 (1.39), 536.3 (0.67), 540.9 (0.75)", "r²SCAN, half a hole": "533.9 (1.27), 536.1 (0.81), 538.9 (0.64), 541.0 (0.88)", "LAK, whole hole": "533.3 (1.37), 536.1 (0.66), 541.0 (0.70)"}, "edge_eV": {"r²SCAN, whole hole": 532.11, "r²SCAN, half a hole": 532.11, "LAK, whole hole": 532.06}, "mean_energy_eV": {"r²SCAN, whole hole": 538.86, "r²SCAN, half a hole": 539.17, "LAK, whole hole": 538.86}}, "absorption_with_the_defect": {"cross-section_in_Mb_at_every_0.5_eV_from_528_eV": {"r²SCAN, whole hole": "0.00 0.00 0.00 0.00 0.00 0.00 0.01 0.03 0.08 0.23 0.68 1.35 1.63 1.24 0.76 0.57 0.70 0.87 0.82 0.71 0.63 0.58 0.55 0.54 0.55 0.55 0.53 0.43 0.34 0.33 0.34 0.33 0.32 0.33 0.33 0.32 0.34 0.39 0.42 0.40 0.37", "r²SCAN, half a hole": "0.00 0.00 0.00 0.00 0.00 0.00 0.01 0.04 0.10 0.22 0.46 0.85 1.16 1.36 1.23 0.95 0.92 1.00 1.03 0.91 0.78 0.73 0.68 0.69 0.72 0.73 0.69 0.56 0.48 0.44 0.42 0.41 0.40 0.39 0.37 0.37 0.39 0.44 0.46 0.44 0.40", "LAK, whole hole": "0.00 0.00 0.00 0.00 0.00 0.00 0.01 0.04 0.09 0.26 0.74 1.41 1.60 1.16 0.70 0.56 0.70 0.85 0.79 0.68 0.60 0.56 0.52 0.52 0.53 0.50 0.48 0.42 0.34 0.32 0.33 0.33 0.32 0.33 0.32 0.31 0.34 0.40 0.43 0.39 0.36"}, "peaks_in_eV_(and_Mb)": {"r²SCAN, whole hole": "533.9 (1.63), 536.6 (0.88), 547.0 (0.42)", "r²SCAN, half a hole": "534.6 (1.36), 536.9 (1.03), 540.5 (0.73), 546.8 (0.46)", "LAK, whole hole": "533.9 (1.63), 536.5 (0.85), 546.9 (0.43)"}, "edge_eV": {"r²SCAN, whole hole": 532.54, "r²SCAN, half a hole": 532.59, "LAK, whole hole": 532.49}, "mean_energy_eV": {"r²SCAN, whole hole": 538.45, "r²SCAN, half a hole": 538.8, "LAK, whole hole": 538.4}}, "change_from_the_perfect_film_eV": {"edge": {"r²SCAN, whole hole": 0.43, "r²SCAN, half a hole": 0.48, "LAK, whole hole": 0.43}, "mean energy": {"r²SCAN, whole hole": -0.42, "r²SCAN, half a hole": -0.37, "LAK, whole hole": -0.45}}, "run_times": ["r²SCAN ground state, with core levels and field gradients, in VASP, 2 runs (179 to 180 atoms): 622 to 644 s each on 16 vCPUs (Intel Xeon).", "r²SCAN single point with a core hole, and its absorption at that density, in VASP, 2 runs (179 to 180 atoms): 2,187 to 2,749 s each on 16 vCPUs (AMD EPYC, Intel Xeon).", "r²SCAN single point with half a core hole, and its absorption at that density, in VASP, 2 runs (179 to 180 atoms): 2,379 to 2,804 s each on 16 vCPUs (AMD EPYC, Intel Xeon).", "LAK single point with a core hole, and its absorption at that density, in VASP, 2 runs (179 to 180 atoms): 2,437 to 2,595 s each on 16 vCPUs (AMD EPYC).", "LAK ground state, with core levels and field gradients, in VASP, 2 runs (179 to 180 atoms): 851 to 989 s each on 16 vCPUs (AMD EPYC)."]}